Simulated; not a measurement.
{"film": "hydrogenated amorphous silicon nitride (SiN:H) with 20% H", "guest": "Zn", "method": "Plane-wave PAW DFT in our DFT code, at Γ, in fixed periodic cells with one added atom of the guest. Many starts were proposed by a learned potential, and r²SCAN found every structure here, with a cutoff of 330 eV, coarse grids and a held total spin. Energies are single points at those structures, with a free spin and the program's search for lower electronic states, in r²SCAN, r²SCAN+rVV10 and PBEsol at 570 eV, and in HSE06 and DD-PBE0 at 510 eV. (The cutoffs are smooth, and the program's warnings quote their upper ends, 10% higher.) Another method may prefer another site, spin or path than r²SCAN's. DD-PBE0 is PBE0 with 1/ε∞ of exact exchange, here 0.28. A full shell with a wide gap was tested for a magnetic state only in r²SCAN. There is no spin–orbit coupling, and no thermal or zero-point term. A cell's highest filled and lowest empty Kohn–Sham levels are given where they lie at the guest, shifted for its images, which can put them outside the gap.", "cells": "The film is modelled by 5 periodic cells, with no surface, which were chosen from 12 for a low energy and a wide gap. Each was built from chosen groups, with no dangling bond, by Wooten, Winer and Weaire's bond switching on our own rough springs, at a chosen 2.5 g/cm³, so its chemistry is assumed, and a deposited film has more defects. The learned potential PET-MAD-S 1.6 then relaxed each, with or without a brief anneal, and kept whichever of 40 or more local disturbances lowered it, and r²SCAN+rVV10 relaxed it to zero stress. This record uses 4 of them. Once relaxed, the fourth has one twofold N.", "check_against_measurements": "We found no measured energy of solution or charge level to check these against. Ten ions' bonds in silica, two silicate glasses and As₂Se₃ were a mean of 3.7% from those in X-ray absorption, and mostly too long, which missed our mark of 3%. The measured ions have compensating charges nearby, which these lack, and six are in a glass of another composition.", "known_errors": "Cells scatter by a median 0.14 eV, and in 10 trials another seed's first search moved the stablest energy by a mean of 0.15 eV (each about 6% of a typical one), and at worst by 0.65 eV. In cells four times as large, 9 energies at charge +1 moved by a mean of 0.02 eV (about 1%), 16 at +2 by 0.10 eV (2%), and 10 at higher charges by 0.25 eV (5%), and at worst by 0.53 eV. About a tenth of charged sites have a potential that is centred away from the guest, and can be further off. VASP's r²SCAN, at the same structures, differed from 21 energies of solution by a mean of 0.04 eV (1.5%). A search twice as hard found a site over 0.1 eV lower for 16 of 81 charges, and ended that much higher for 3. Real films have rarer and deeper sites, and other defects, than a few small cells do, and their density may differ.", "film_alone": {"atoms_in_a_cell": {"Si": 44, "N": 62, "H": 26}, "density_g_per_cm3": 2.55, "r²SCAN_permittivity_at_Γ_as_a_median_of_three_cells": {"static": 6.71, "optical": 3.53}, "gap_at_Γ_eV": {"r²SCAN": 4.3, "r²SCAN+rVV10": 4.19, "PBEsol": 3.71, "HSE06": 5.17, "DD-PBE0": 6.19}, "flaws_summed_over_these_cells": {"N with 4 bonds": 1, "N with 2 bonds": 1}}, "definitions": "An energy of solution is that of moving one atom from its own crystal (hcp Zn, relaxed in each semilocal method on a dense mesh), or from the vacuum, to the lowest site found in a cell. Any electrons go to or from the middle of that method's gap. A real contact sets another Fermi level, and each eV higher adds the charge × 1 eV, so a negative energy needn't mean that the metal dissolves. A charge is the whole cell's, and needn't be the guest's oxidation state. Its images are corrected by Kumagai and Oba's scheme. Charges from 0 to +2 were tried. A learned potential relaxed over 100 starts in a cell, in its voids and its bonds, and at each charge r²SCAN relaxed the lowest few and some others. The guest replaces no atom, so a slow reaction with the film could end lower. A charge has values only if r²SCAN leaves no loose electron, hole or spin in the film in at least half of the cells, though the film's own bonds may take up or give a pair of electrons. A level under 0 or over the gap lies in a band. Two of the film's atoms count as bonded up to 0.33 Å over their covalent radii's sum, unless both are Si, Ge, B or P and they share two or more N, O or C neighbours. A bond is listed as broken or made only if their distance also changes by over 0.5 Å, and a metal's contacts with metals, Si or Ge aren't listed.", "stablest_charge_at_mid-gap": {"r²SCAN": "0", "r²SCAN+rVV10": "0", "PBEsol": "0", "HSE06": "0", "DD-PBE0": "0"}, "its_mean_energy_of_solution_eV": {"from_its_crystal": {"r²SCAN": 0.84, "r²SCAN+rVV10": 0.74, "PBEsol": 0.95}, "from_the_free_atom": {"r²SCAN": -0.64, "r²SCAN+rVV10": -0.94, "PBEsol": -0.64, "HSE06": -0.19, "DD-PBE0": -0.23}}, "mean_charge_levels_over_the_valence_edge_eV": {"r²SCAN": {"+2/0": 1.42}, "r²SCAN+rVV10": {"+2/0": 1.42}, "PBEsol": {"+2/0": 1.31}, "HSE06": {"+2/0": 2.14}, "DD-PBE0": {"+2/0": 2.69}}, "methods_agree_on": {"the_stablest_charge": true, "the_sign_from_its_crystal": true, "the_sign_from_the_free_atom": true}, "by_charge": {"0": {"mean_from_its_crystal_eV": {"r²SCAN": 0.84, "r²SCAN+rVV10": 0.74, "PBEsol": 0.95}, "mean_from_the_free_atom_eV": {"r²SCAN": -0.64, "r²SCAN+rVV10": -0.94, "PBEsol": -0.64, "HSE06": -0.19, "DD-PBE0": -0.23}, "r²SCAN_lowest_sites": {"cell 1": {"from_its_crystal_eV": 0.83, "film's_bonds_changed": {"broken": {"N–H": 1}}, "neighbours_Å": "H 1.51, N 1.91, N 2.23", "guest's_Bader_charge_e": 0.98, "cell's_moment_μB": 0, "atoms_within_3.6_Å_of_the_guest_xyz": "H -0.80 -1.24 -0.35; N 0.65 1.54 0.93; N 2.03 -0.19 -0.90; H 2.21 0.63 -0.31; H -1.72 -1.70 1.03; N -1.75 1.31 -1.55; H -1.90 1.83 -0.69; H 1.14 -2.62 -0.11; Si 0.93 1.24 2.61; Si 0.15 3.12 0.50; Si 1.95 0.30 -2.57; H -2.76 -1.59 -0.64; H 0.34 -2.45 -2.27; N 1.37 -0.37 3.05; N 1.05 1.76 -2.69; H 2.19 -0.68 2.54; Si -0.64 2.32 -2.48; N 0.51 -2.75 2.18; Si 3.23 -1.41 -0.56; H 1.27 -0.78 -3.27; N -0.61 1.33 3.29"}, "cell 2": {"from_its_crystal_eV": 0.91, "film's_bonds_changed": {"broken": {"N–H": 1}}, "neighbours_Å": "H 1.52, N 1.91, N 2.24", "guest's_Bader_charge_e": 0.95, "cell's_moment_μB": 0, "atoms_within_3.6_Å_of_the_guest_xyz": "H -0.01 0.04 1.52; N 0.94 -0.52 -1.58; N -2.01 0.72 -0.69; H -0.76 2.05 1.01; N -0.49 2.64 0.23; H 1.91 -0.44 1.87; H -2.33 0.15 -1.47; Si -1.38 2.26 -1.19; Si 0.77 0.73 -2.76; Si 0.81 -2.25 -1.89; H -1.81 -2.18 1.29; H 2.28 2.25 0.36; N -0.40 2.00 -2.50; H -1.31 -0.03 3.00; H 0.25 -2.13 2.49; H -0.65 -2.50 -2.11; H 0.84 -3.32 0.21; Si -3.32 0.93 0.46"}, "cell 3": {"from_its_crystal_eV": 1.03, "film's_bonds_changed": {"broken": {"N–H": 1}}, "neighbours_Å": "H 1.54, N 1.91, N 2.10, N 2.50", "guest's_Bader_charge_e": 1.0, "cell's_moment_μB": 0, "atoms_within_3.6_Å_of_the_guest_xyz": "H -0.66 -1.09 -0.87; N -0.03 1.90 0.21; N 0.09 -1.30 1.65; H -0.42 -2.00 1.10; N 2.09 -1.37 0.06; H -1.76 -0.58 -1.81; H 1.92 -2.16 -0.56; H -2.33 -0.37 1.87; Si 1.74 -1.75 1.73; H -2.78 1.10 0.65; Si 0.55 2.84 -1.10; H -1.93 -2.43 0.09; Si -0.23 2.67 1.74; N 0.67 -0.43 -3.25; Si 3.31 -0.24 -0.50; N 3.12 0.99 0.77; N -2.05 -0.10 -2.67; Si -0.66 0.76 -3.28; N 0.27 2.19 -2.70; Si -0.70 -1.33 3.17"}, "cell 4": {"from_its_crystal_eV": 0.58, "film's_bonds_changed": {"broken": {"N–H": 1}}, "neighbours_Å": "H 1.58, N 1.96, N 1.98", "guest's_Bader_charge_e": 1.02, "cell's_moment_μB": 0, "atoms_within_3.6_Å_of_the_guest_xyz": "H -1.33 -0.84 0.07; N 0.14 1.94 -0.25; N 1.35 -1.44 -0.17; H -1.83 0.10 -1.71; H -2.59 -0.13 0.53; N -1.57 0.20 -2.68; Si -1.24 2.86 0.18; Si 1.64 2.55 -0.82; Si 1.23 -2.64 -1.35; Si 2.66 -1.53 0.94; N 1.44 0.23 -2.88; Si -0.09 -0.52 -3.20; N 2.92 1.51 -0.07; N 2.65 -0.29 2.10; N -3.44 0.44 0.65; H 1.71 2.16 2.22; Si 2.82 1.36 1.67; N -1.69 2.53 1.88; N -0.14 -2.70 2.35; N 0.33 -2.19 -2.82"}}}, "+1": {"mean_from_its_crystal_eV": {"r²SCAN": 2.08, "r²SCAN+rVV10": 1.91, "PBEsol": 2.05}, "mean_from_the_free_atom_eV": {"r²SCAN": 0.6, "r²SCAN+rVV10": 0.22, "PBEsol": 0.47, "HSE06": 0.78, "DD-PBE0": 0.72}, "r²SCAN_lowest_sites": {"cell 1": {"from_its_crystal_eV": 2.04, "charge_correction_in_that_eV": 0.23, "film's_bonds_changed": {"broken": {"Si–N": 1}}, "neighbours_Å": "N 2.04, N 2.06, N 2.06, N 2.11", "guest's_Bader_charge_e": 1.18, "cell's_moment_μB": 1.0, "guest's_Hirshfeld_moment_μB": 0.01, "highest_filled_level": {"over_the_film's_valence_edge_eV": 0.16, "share_on_the_guest": 0.01}, "lowest_empty_level": {"over_the_film's_valence_edge_eV": 2.38, "share_on_the_guest": 0.01}, "atoms_within_3.6_Å_of_the_guest_xyz": "N 1.70 -1.08 0.32; N 0.23 2.04 0.07; N -1.51 -0.20 -1.39; N -1.29 -1.04 1.31; H 1.15 -1.94 0.46; Si -2.35 -1.23 -0.03; N 1.22 0.98 2.20; Si 1.98 -0.55 2.06; Si 1.70 2.19 1.07; H 2.23 1.32 -1.47; Si -2.01 1.47 -1.66; Si -1.35 2.60 0.80; N 1.52 1.46 -2.20; Si 0.63 2.77 -1.51; H -0.57 -2.72 -1.64; N -2.67 1.86 -0.10; Si -0.79 -1.31 2.96; Si 2.84 -1.50 -0.97; N 0.98 -1.70 2.84; Si -1.54 -1.11 -2.92; N -1.31 2.12 2.44; N 2.07 -1.30 -2.55"}, "cell 2": {"from_its_crystal_eV": 2.39, "charge_correction_in_that_eV": 0.23, "film's_bonds_changed": "none", "neighbours_Å": "N 2.23, N 2.28", "guest's_Bader_charge_e": 0.66, "cell's_moment_μB": 1.0, "guest's_Hirshfeld_moment_μB": 0.52, "highest_filled_level": {"over_the_film's_valence_edge_eV": 1.29, "share_on_the_guest": 0.46}, "lowest_empty_level": {"over_the_film's_valence_edge_eV": 2.51, "share_on_the_guest": 0.49}, "atoms_within_3.6_Å_of_the_guest_xyz": "N -0.72 -1.40 1.59; N -2.22 -0.42 -0.33; H 1.03 0.93 -2.03; N 2.23 -0.94 -1.30; Si -2.19 -1.89 0.59; Si -2.82 0.79 0.79; N -2.15 2.18 0.08; N 2.16 -1.54 1.58; N 0.95 2.89 -0.70; N 2.61 1.22 1.25; H 2.75 -0.10 -1.53; Si 0.70 -2.36 2.05; Si 1.75 2.68 0.86; N 0.49 -2.84 -1.64; Si -2.61 -0.58 -2.02; N -2.24 0.71 2.43; Si -1.38 -0.64 3.04; Si 2.99 -1.77 0.05; N 1.52 1.37 -2.81; N -2.17 0.99 -2.54; Si 1.45 -1.79 -2.62; H 0.73 2.88 1.91"}, "cell 3": {"from_its_crystal_eV": 2.16, "charge_correction_in_that_eV": 0.26, "film's_bonds_changed": "none", "neighbours_Å": "N 2.12, N 2.30", "guest's_Bader_charge_e": 0.68, "cell's_moment_μB": 1.0, "guest's_Hirshfeld_moment_μB": 0.51, "highest_filled_level": {"over_the_film's_valence_edge_eV": 1.25, "share_on_the_guest": 0.48}, "lowest_empty_level": {"over_the_film's_valence_edge_eV": 2.6, "share_on_the_guest": 0.45}, "atoms_within_3.6_Å_of_the_guest_xyz": "N -1.36 1.58 -0.36; H 0.88 0.65 -1.85; N -0.33 -0.13 2.28; N -2.45 -0.59 0.64; H 2.49 0.66 0.51; H -1.02 2.51 -0.12; N -1.94 -0.24 -2.14; Si -1.69 -1.17 2.06; H 0.98 -1.75 -2.18; Si -2.71 1.06 0.70; Si 1.19 -0.45 -2.81; Si -2.73 -1.25 -0.91; Si -1.97 1.60 -2.01; Si 3.13 -0.68 0.60; N 2.21 -1.57 1.84; Si 1.13 -0.91 3.03; Si -0.94 1.38 3.01; N -1.26 -2.75 1.76; N 3.08 -1.47 -0.96; N -2.07 -2.82 -0.68"}, "cell 4": {"from_its_crystal_eV": 1.72, "charge_correction_in_that_eV": 0.25, "film's_bonds_changed": "none", "neighbours_Å": "N 1.99, N 2.19", "guest's_Bader_charge_e": 0.64, "cell's_moment_μB": 1.0, "guest's_Hirshfeld_moment_μB": 0.57, "highest_filled_level": {"over_the_film's_valence_edge_eV": 0.71, "share_on_the_guest": 0.5}, "lowest_empty_level": {"over_the_film's_valence_edge_eV": 2.2, "share_on_the_guest": 0.47}, "atoms_within_3.6_Å_of_the_guest_xyz": "N 1.55 -0.60 -1.09; N 0.12 -1.74 1.33; H 0.24 2.02 -1.38; H -0.85 -2.08 1.31; Si 2.93 -0.63 -0.04; Si 1.20 -2.83 0.27; N 2.89 0.62 1.11; Si 0.22 -1.05 2.99; Si 1.49 -1.72 -2.35; H -1.54 1.13 -2.66; N -2.99 1.39 -0.43; N 0.38 3.03 -1.36; H -3.38 0.51 -0.11; N 1.40 0.20 3.26; N -1.39 -0.37 3.26; H -2.25 -2.46 -1.26; N 2.73 -2.21 0.71"}}}, "+2": {"mean_from_its_crystal_eV": {"r²SCAN": 2.3, "r²SCAN+rVV10": 2.1, "PBEsol": 2.04}, "mean_from_the_free_atom_eV": {"r²SCAN": 0.82, "r²SCAN+rVV10": 0.42, "PBEsol": 0.46, "HSE06": 0.69, "DD-PBE0": 0.59}, "r²SCAN_lowest_sites": {"cell 1": {"from_its_crystal_eV": 2.42, "charge_correction_in_that_eV": 0.96, "film's_bonds_changed": "none", "neighbours_Å": "N 2.01, N 2.02, N 2.10, N 2.12", "guest's_Bader_charge_e": 1.18, "cell's_moment_μB": 0, "atoms_within_3.6_Å_of_the_guest_xyz": "N -1.92 -0.22 -0.54; N 1.22 -1.09 1.18; N 1.01 1.36 -1.24; N -0.25 1.85 1.01; H 1.83 1.37 -0.60; H 0.60 -1.89 1.32; N 1.60 -1.33 -1.63; Si 0.10 2.72 -0.50; Si 2.42 -1.56 -0.04; Si -1.74 1.28 1.91; N -1.85 -0.54 2.25; Si 1.68 0.23 -2.44; Si -2.49 1.47 -0.74; H -1.07 -2.79 -0.77; Si -2.01 -1.16 -2.06; Si -2.79 -1.17 0.82; Si 1.20 2.14 2.01; N -0.99 -2.47 -1.73; N -1.44 2.73 -1.22; Si 1.46 -0.56 2.94; N 0.73 0.96 3.18; N 2.74 1.81 1.00; Si 0.57 -2.59 -2.36"}, "cell 2": {"from_its_crystal_eV": 2.38, "charge_correction_in_that_eV": 0.99, "film's_bonds_changed": "none", "neighbours_Å": "H 1.77, N 2.02, N 2.02, N 2.03", "guest's_Bader_charge_e": 1.16, "cell's_moment_μB": 0, "atoms_within_3.6_Å_of_the_guest_xyz": "H 0.93 0.97 -1.16; N -1.61 1.08 -0.56; N 1.00 1.01 1.44; N -0.69 -1.69 -0.89; H 1.74 0.37 1.73; H -1.24 1.85 -1.13; H -0.01 -2.43 -0.72; Si -0.18 1.28 2.75; Si 1.68 0.82 -2.44; Si -2.35 1.79 0.90; Si -0.60 -1.36 -2.71; N -0.64 -0.35 3.08; Si -2.76 0.28 -1.68; H 2.55 -2.01 0.19; Si 1.80 2.56 1.05; N 0.90 -0.59 -3.14; Si -2.37 -2.31 -0.28; N -1.19 2.45 1.95; N -2.99 0.37 1.62; Si -2.22 -0.90 2.50; H 0.35 -2.84 1.97"}, "cell 3": {"from_its_crystal_eV": 2.32, "charge_correction_in_that_eV": 0.85, "film's_bonds_changed": {"broken": {"Si–N": 1}, "made": {"Si–N": 2}}, "neighbours_Å": "N 1.99, N 2.07, N 2.30, N 2.39", "guest's_Bader_charge_e": 1.19, "cell's_moment_μB": 0, "atoms_within_3.6_Å_of_the_guest_xyz": "N 1.58 -0.99 0.71; N -0.14 1.94 0.71; N 0.66 -1.34 -1.75; N -0.98 -1.60 1.48; H -0.06 -2.06 -1.73; Si 0.77 -1.83 1.90; Si 2.05 -1.70 -0.72; Si -0.72 2.79 -0.67; Si 1.45 2.24 1.34; N -2.11 1.90 -1.02; Si -1.99 -0.37 2.32; N -0.86 0.81 2.90; N -3.01 0.17 0.98; H 2.55 0.29 1.88; H -0.43 0.28 -3.25; N 2.09 1.07 2.35; N 0.45 2.70 -1.91; Si 0.72 -0.56 -3.31; H -2.33 -0.22 -2.53; Si 0.79 0.48 3.38; Si -1.84 -2.92 0.74"}, "cell 4": {"from_its_crystal_eV": 2.07, "charge_correction_in_that_eV": 0.92, "film's_bonds_changed": "none", "neighbours_Å": "H 1.81, N 2.11, N 2.12, N 2.19, N 2.23", "guest's_Bader_charge_e": 1.17, "cell's_moment_μB": 0, "lowest_empty_level": {"over_the_film's_valence_edge_eV": 2.55, "share_on_the_guest": 0.31}, "atoms_within_3.6_Å_of_the_guest_xyz": "H 0.62 -0.51 -1.62; N -1.66 -1.13 0.63; N 1.16 1.77 -0.06; N 0.69 -1.89 0.86; N 0.46 0.59 2.10; H -2.45 -1.09 -0.03; Si 0.77 -1.08 2.40; Si -0.81 -2.66 0.45; H 1.61 -2.27 0.63; Si 1.86 1.52 1.55; Si 0.05 3.08 0.33; H -1.07 2.69 1.17; Si 2.04 -0.92 -2.19; N -1.00 -3.09 -1.25; Si -0.83 1.27 3.14; Si 1.41 2.78 -1.68; Si -2.62 -0.94 2.19; N 3.24 0.04 -1.47"}}}}, "doubts": ["Some of these results are doubtful; see the notes after them."], "notes_on_the_results": {"doubts": ["No lower charge than the stablest was tried.", "At charge 0 in cell 4, the guest binds to or undoes a flaw of the cell's own (N with 2 bonds), which may hold some of the charge, and may be rarer in a real film.", "At charge +1 in cell 4, the guest binds to or undoes a flaw of the cell's own (N with 2 bonds), which may hold some of the charge, and may be rarer in a real film.", "At charge +2 in cell 4, the guest binds to or undoes a flaw of the cell's own (N with 2 bonds), which may hold some of the charge, and may be rarer in a real film."]}, "run_times": ["the guest's starting places, by geometry alone, 4 runs: 10 to 11 s each on 4 vCPUs (AMD EPYC).", "relaxations with a learned potential, and not DFT, 24 runs (133 atoms): 5 to 57 s each on one shared H100.", "relaxations at each charge, in r²SCAN at the searches' cutoff, in our DFT code, 4 runs (133 atoms): 755 to 1,219 s each on 8 vCPUs (AMD EPYC).", "single points in r²SCAN, then r²SCAN+rVV10, then PBEsol, with the search for lower states, in our DFT code, 16 runs (132 to 133 atoms): 40 to 1,391 s each on 8 vCPUs (AMD EPYC, Intel Xeon).", "single points in HSE06, then DD-PBE0, with the search for lower states, in our DFT code, 10 runs (132 to 133 atoms): 12 to 19 s each on one H200.", "relaxations of the film with the guest taken out, in r²SCAN at the searches' cutoff, in our DFT code, 4 runs (132 atoms): 171 to 943 s each on 4 vCPUs (AMD EPYC, Intel Xeon).", "single points in HSE06, then DD-PBE0, with the search for lower states, in our DFT code, 3 runs (133 atoms): 115 to 225 s each on 16 vCPUs (AMD EPYC, Intel Xeon).", "single points in r²SCAN, with the search for lower states, in our DFT code, 3 runs (132 atoms): 27 to 113 s each on 8 vCPUs (AMD EPYC, Intel Xeon).", "single points in HSE06, then DD-PBE0, with the search for lower states, in our DFT code, 3 runs (133 atoms): 14 to 24 s each on one H100.", "the free atom in r²SCAN, in our DFT code (1 atoms): 19 s on 8 vCPUs (AMD EPYC).", "the free atom in r²SCAN+rVV10, in our DFT code (1 atoms): 18 s on 8 vCPUs (AMD EPYC).", "the free atom in PBEsol, in our DFT code (1 atoms): 8 s on 8 vCPUs (AMD EPYC).", "the free atom in HSE06, in our DFT code (1 atoms): 29 s on 8 vCPUs (AMD EPYC).", "the free atom in DD-PBE0, in our DFT code (1 atoms): 26 s on 8 vCPUs (AMD EPYC).", "the guest's own crystal, relaxed in r²SCAN, in our DFT code (2 atoms): 11 s on 8 vCPUs (AMD EPYC).", "the guest's own crystal, relaxed in r²SCAN+rVV10, in our DFT code (2 atoms): 12 s on 8 vCPUs (AMD EPYC).", "the guest's own crystal, relaxed in PBEsol, in our DFT code (2 atoms): 8 s on 8 vCPUs (AMD EPYC)."]}